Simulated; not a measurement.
{"material": "amorphous Hf₀.₈Si₀.₂O₁.₂₂N₀.₅₂ on GaN", "family": "amorphous insulators on GaN and silicon carbide", "design": {"channel": "GaN", "host": "Hf", "guest": "Si", "share": 0.2, "nitrogen": 0.3}, "what": "one cell of amorphous Hf₀.₈Si₀.₂O₁.₂₂N₀.₅₂", "formula": "Hf31N20O48Si8", "method": "Quenched from the melt with the learned potential PET-MAD, which also gave the vibrations, and relaxed with its cell in r²SCAN (our DFT code). The gap with vibrations is from one snapshot, so its difference from the gap at rest is noisy. A gap is at Γ. It passes over one filled level for every 20 anions, and up to as many empty ones that are spread over fewer than ten atoms. The optical permittivity is from r²SCAN in VASP.", "check_against_measurements": {"summary": "Barriers for holes were compared with 18 photoemission values from three groups, mostly of simple oxides on GaN. A change of insulator within one group's values was 0.63 eV off, against 1.03 eV for predicting no change, but among the metal oxides alone it was hardly better than predicting no change. Barriers for electrons failed the same check (1.6 eV off, no better than no change), and oxynitrides, the interface's own dipole and the other properties are unchecked.", "properties": {"barrier for holes": {"bar": "missed, with an error in a change of 0.63 eV, where 0.5 was allowed and predicting no change gives 1.03", "least_change_taken_as_resolved": "0.65 eV"}}, "failed": {"barrier for electrons": "an error in a change of 1.63 eV, against a bar of 0.50 and 1.60 for predicting no change"}}, "known_limit": "Against 12 measured cases on GaN and SiC, ten of this method's conduction edges were within about 0.8 eV, as often high as low. MgO's was about 3 eV too low, and that of an oxide of Al and Ti 1.5 eV too high. So a change in the barrier for electrons between insulators was no better than predicting none.", "caveats": ["By our own rule, a cell is partly crystallised if its cations' strongest Bragg peak is over half a perfect crystal's. Glassy ones have 0.15 to 0.4 of it, and some lie between.", "The hybrid's gaps of these glasses can miss those of real films by about 2 eV either way. Silica's is 9.9 eV against a measured 8.9 (Afanas'ev and Stesmans, 2000), and MgO's barriers on GaN are 2.3 eV for holes and 0.1 for electrons, against a measured 1.2 and 2.8 (Supardan and colleagues, 2019)."], "quench_ps": 13.8, "partly_crystallised": false, "density_g_cm3": 7.883, "optical_permittivity_zz": 4.367, "gap_ev": {"r2scan": 3.876, "hse06": 4.768, "dielectric_dependent_pbe0": 5.345, "dielectric_dependent_pbe0_with_vibrations": 5.108}, "cations": {"Hf": {"anions_around": 6.226, "median_bond_angstrom": 2.124}, "Si": {"anions_around": 4.0, "median_bond_angstrom": 1.68}}, "largest_force_left_ev_angstrom": 0.044, "structure_from_learned_potential": {"lattice_angstrom": [[11.277, 0.0, 0.0], [0.0, 11.277, 0.0], [0.0, 0.0, 11.277]], "sites_fractional": [["O", 0.3335, 0.0405, 0.2823], ["Si", 0.1077, 0.1978, 0.9464], ["O", 0.1498, 0.6982, 0.8899], ["O", 0.9892, 0.8997, 0.9746], ["Hf", 0.2213, 0.9802, 0.5953], ["Hf", 0.7979, 0.4639, 0.7064], ["Hf", 0.602, 0.0807, 0.0697], ["Hf", 0.4299, 0.0933, 0.4245], ["Hf", 0.9888, 0.6516, 0.8385], ["Hf", 0.1454, 0.8298, 0.0303], ["N", 0.1573, 0.4247, 0.4342], ["N", 0.3705, 0.2366, 0.7768], ["O", 0.71, 0.616, 0.6966], ["O", 0.4936, 0.6559, 0.484], ["O", 0.0378, 0.9955, 0.6344], ["O", 0.2633, 0.6788, 0.3615], ["O", 0.196, 0.826, 0.6835], ["Hf", 0.6967, 0.243, 0.5483], ["O", 0.737, 0.9634, 0.9769], ["O", 0.941, 0.3297, 0.3447], ["O", 0.3522, 0.374, 0.5759], ["O", 0.0048, 0.6556, 0.4485], ["O", 0.3395, 0.2701, 0.3331], ["Hf", 0.8465, 0.9446, 0.1211], ["O", 0.245, 0.5001, 0.0149], ["N", 0.6476, 0.1912, 0.9259], ["O", 0.1018, 0.6725, 0.14], ["O", 0.7769, 0.1605, 0.1255], ["N", 0.5435, 0.2299, 0.46], ["N", 0.794, 0.0952, 0.4873], ["N", 0.2305, 0.4807, 0.788], ["O", 0.4612, 0.8138, 0.2745], ["Hf", 0.3363, 0.536, 0.515], ["Hf", 0.721, 0.9397, 0.5517], ["Hf", 0.7048, 0.1065, 0.3157], ["Si", 0.2941, 0.2679, 0.6479], ["O", 0.356, 0.9357, 0.4848], ["N", 0.8652, 0.8477, 0.4858], ["O", 0.777, 0.3837, 0.859], ["Hf", 0.8453, 0.711, 0.366], ["O", 0.4263, 0.4796, 0.365], ["Hf", 0.117, 0.5829, 0.3277], ["O", 0.1965, 0.6331, 0.5893], ["O", 0.0058, 0.1524, 0.0412], ["N", 0.9086, 0.0432, 0.2716], ["O", 0.4032, 0.6, 0.1612], ["O", 0.3572, 0.9852, 0.7221], ["Hf", 0.5292, 0.3347, 0.3085], ["Hf", 0.9711, 0.2039, 0.2143], ["N", 0.9381, 0.5961, 0.0003], ["Si", 0.2105, 0.3404, 0.3176], ["Hf", 0.0547, 0.4644, 0.064], ["Hf", 0.5609, 0.2924, 0.7976], ["N", 0.5845, 0.8691, 0.6601], ["O", 0.5182, 0.9818, 0.8635], ["Hf", 0.5553, 0.6844, 0.6499], ["Si", 0.471, 0.8996, 0.7521], ["O", 0.2933, 0.1504, 0.5598], ["Hf", 0.9655, 0.0099, 0.4441], ["O", 0.4878, 0.4178, 0.8923], ["O", 0.6395, 0.3789, 0.6614], ["Hf", 0.3225, 0.3755, 0.9053], ["Si", 0.1, 0.411, 0.7728], ["O", 0.8098, 0.9573, 0.7129], ["N", 0.0609, 0.3392, 0.9061], ["N", 0.9429, 0.5575, 0.2397], ["Hf", 0.2749, 0.863, 0.332], ["Hf", 0.0542, 0.7758, 0.5711], ["O", 0.7167, 0.2939, 0.3422], ["O", 0.8566, 0.3433, 0.5811], ["Hf", 0.9712, 0.9778, 0.7974], ["O", 0.663, 0.7485, 0.3302], ["N", 0.6713, 0.9539, 0.1966], ["O", 0.634, 0.145, 0.6851], ["Hf", 0.8044, 0.4458, 0.294], ["Hf", 0.8277, 0.2501, 0.9652], ["Si", 0.9508, 0.6653, 0.1346], ["Hf", 0.2701, 0.6637, 0.751], ["Hf", 0.3284, 0.0691, 0.8903], ["Hf", 0.0213, 0.3209, 0.5087], ["N", 0.9842, 0.5032, 0.7328], ["N", 0.5902, 0.9796, 0.4109], ["N", 0.1257, 0.896, 0.4488], ["O", 0.4256, 0.0709, 0.0426], ["Hf", 0.3431, 0.1773, 0.1627], ["O", 0.1221, 0.0941, 0.8428], ["N", 0.537, 0.1735, 0.2181], ["Hf", 0.6929, 0.0372, 0.8194], ["N", 0.249, 0.2093, 0.9986], ["N", 0.8782, 0.7817, 0.189], ["O", 0.913, 0.3528, 0.1101], ["O", 0.1479, 0.2286, 0.2413], ["Hf", 0.5116, 0.6271, 0.3019], ["O", 0.6284, 0.4909, 0.2487], ["O", 0.9642, 0.7913, 0.7368], ["O", 0.3991, 0.3625, 0.1299], ["O", 0.2623, 0.9167, 0.942], ["Si", 0.3216, 0.4867, 0.1379], ["O", 0.4134, 0.5774, 0.6749], ["O", 0.1846, 0.889, 0.1858], ["Si", 0.592, 0.8758, 0.3], ["O", 0.1393, 0.3027, 0.6678], ["O", 0.0571, 0.1622, 0.4635], ["O", 0.4271, 0.764, 0.7834], ["O", 0.784, 0.553, 0.4258], ["O", 0.8693, 0.1226, 0.847], ["N", 0.1944, 0.4525, 0.215]]}, "structure_after_r2scan": {"lattice_angstrom": [[10.884, 0.243, -0.139], [0.243, 11.315, 0.083], [-0.139, 0.083, 11.649]], "sites_fractional": [["O", 0.3277, 0.0442, 0.2866], ["Si", 0.1082, 0.1987, 0.9486], ["O", 0.1517, 0.6964, 0.8857], ["O", 0.9957, 0.8936, 0.971], ["Hf", 0.2211, 0.981, 0.5943], ["Hf", 0.7965, 0.46, 0.7032], ["Hf", 0.6034, 0.0806, 0.0733], ["Hf", 0.4233, 0.1009, 0.4271], ["Hf", 0.9821, 0.6589, 0.8404], ["Hf", 0.156, 0.822, 0.0302], ["N", 0.1596, 0.4234, 0.4286], ["N", 0.3738, 0.2358, 0.7852], ["O", 0.7169, 0.6187, 0.6965], ["O", 0.4935, 0.6518, 0.486], ["O", 0.0393, 0.0072, 0.6395], ["O", 0.2724, 0.6815, 0.3597], ["O", 0.202, 0.8206, 0.6735], ["Hf", 0.6955, 0.239, 0.5591], ["O", 0.7389, 0.9621, 0.9834], ["O", 0.9426, 0.3284, 0.3437], ["O", 0.3604, 0.3689, 0.5848], ["O", 0.0133, 0.6578, 0.4381], ["O", 0.3434, 0.2672, 0.3317], ["Hf", 0.8504, 0.9488, 0.1277], ["O", 0.2355, 0.4949, 0.0151], ["N", 0.6433, 0.1884, 0.9277], ["O", 0.1071, 0.6724, 0.1416], ["O", 0.7855, 0.1529, 0.1162], ["N", 0.5622, 0.2255, 0.4416], ["N", 0.7937, 0.094, 0.4936], ["N", 0.2311, 0.4774, 0.7913], ["O", 0.4527, 0.8228, 0.2744], ["Hf", 0.34, 0.5284, 0.5187], ["Hf", 0.7193, 0.9394, 0.5563], ["Hf", 0.6997, 0.1099, 0.3207], ["Si", 0.2991, 0.2669, 0.6567], ["O", 0.3536, 0.9429, 0.4819], ["N", 0.8637, 0.8438, 0.4896], ["O", 0.7622, 0.3737, 0.8483], ["Hf", 0.8445, 0.7136, 0.3646], ["O", 0.4245, 0.4779, 0.3685], ["Hf", 0.1231, 0.586, 0.3198], ["O", 0.1943, 0.6241, 0.5909], ["O", 0.0092, 0.1572, 0.0442], ["N", 0.906, 0.0493, 0.2791], ["O", 0.3902, 0.6031, 0.1618], ["O", 0.3485, 0.983, 0.7282], ["Hf", 0.5301, 0.3408, 0.2938], ["Hf", 0.9596, 0.2076, 0.2114], ["N", 0.9361, 0.6073, 0.0017], ["Si", 0.2083, 0.3394, 0.3144], ["Hf", 0.0464, 0.4639, 0.0653], ["Hf", 0.569, 0.3031, 0.8003], ["N", 0.5778, 0.8677, 0.6546], ["O", 0.5193, 0.9722, 0.8613], ["Hf", 0.5542, 0.6849, 0.6459], ["Si", 0.4697, 0.8944, 0.7523], ["O", 0.302, 0.1523, 0.569], ["Hf", 0.9656, 0.0147, 0.4454], ["O", 0.4879, 0.4203, 0.8972], ["O", 0.6329, 0.3836, 0.6548], ["Hf", 0.322, 0.371, 0.9093], ["Si", 0.0969, 0.4116, 0.7752], ["O", 0.8074, 0.9595, 0.7176], ["N", 0.0546, 0.3386, 0.9035], ["N", 0.9447, 0.5565, 0.2307], ["Hf", 0.2687, 0.8709, 0.3324], ["Hf", 0.0541, 0.7697, 0.5666], ["O", 0.7208, 0.2935, 0.302], ["O", 0.8604, 0.3411, 0.5816], ["Hf", 0.9783, 0.976, 0.7952], ["O", 0.6569, 0.7476, 0.3296], ["N", 0.6734, 0.9555, 0.2027], ["O", 0.6307, 0.1501, 0.6921], ["Hf", 0.8035, 0.4516, 0.2862], ["Hf", 0.8269, 0.2459, 0.9636], ["Si", 0.9509, 0.6708, 0.1343], ["Hf", 0.2719, 0.6583, 0.7492], ["Hf", 0.3309, 0.0636, 0.8948], ["Hf", 0.0257, 0.3178, 0.5035], ["N", 0.9784, 0.5113, 0.7402], ["N", 0.5871, 0.9807, 0.4096], ["N", 0.1215, 0.8925, 0.4531], ["O", 0.4254, 0.0549, 0.0497], ["Hf", 0.3441, 0.1713, 0.1633], ["O", 0.1265, 0.0939, 0.8513], ["N", 0.5353, 0.1754, 0.2098], ["Hf", 0.6919, 0.0371, 0.8276], ["N", 0.2542, 0.2093, 0.0005], ["N", 0.8826, 0.7865, 0.1971], ["O", 0.9007, 0.3567, 0.1061], ["O", 0.1442, 0.2313, 0.239], ["Hf", 0.4946, 0.6335, 0.3067], ["O", 0.62, 0.5024, 0.2501], ["O", 0.9711, 0.7949, 0.7325], ["O", 0.4045, 0.3651, 0.1346], ["O", 0.2705, 0.9095, 0.9444], ["Si", 0.3167, 0.4873, 0.1355], ["O", 0.4189, 0.5731, 0.6743], ["O", 0.1787, 0.8898, 0.1837], ["Si", 0.5887, 0.88, 0.3006], ["O", 0.1384, 0.3076, 0.6686], ["O", 0.0694, 0.1574, 0.4674], ["O", 0.4315, 0.7583, 0.7813], ["O", 0.7922, 0.5525, 0.4185], ["O", 0.871, 0.1183, 0.8519], ["N", 0.1924, 0.4501, 0.2127]]}, "run_times": ["r²SCAN and HSE06 on the channel's crystal in our DFT code (4 atoms): 11 s on 16 vCPUs (Intel Xeon).", "melt, quench and vibrations of the glass with PET-MAD, 6 runs (107 atoms): 1,680 to 2,233 s each on 4 vCPUs (AMD EPYC).", "r²SCAN relaxation of the glass in our DFT code, 6 runs (107 atoms): 261 to 727 s each on 16 vCPUs (AMD EPYC, Intel Xeon).", "levels of the glass in our DFT code, once with HSE06 and twice with dielectric-dependent PBE0, 6 runs (107 atoms): 474 to 997 s each on 16 vCPUs (AMD EPYC, Intel Xeon).", "melt and quench of the insulator on the channel with PET-MAD, 10 runs (288 atoms): 1,169 to 2,552 s each on 16 vCPUs (AMD EPYC).", "r²SCAN relaxation of the stack in our DFT code, 10 runs (378 atoms): 394 to 1,116 s each on 16 vCPUs (AMD EPYC, Intel Xeon)."]}